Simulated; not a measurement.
{"formula": "LuAuSn", "space_group": "F-43m", "property": "orbital make-up of the electronic states", "method": {"name": "r²SCAN, with Löwdin's projections of the states", "program": "our DFT code", "known_error": "In our tests on 61 crystals, our DFT code and VASP agreed within 0.05 eV on a centre and 1 point on a share nine times in ten, but another choice of orbitals often changes a share by 10 to 60% of itself, and typically moves a centre by 0.1 eV, or by 0.3 for an early metal's d and 0.7 for a metal's p."}, "notes": ["Our DFT code projects the states on free atoms' orbitals, made orthogonal by Löwdin's method, and our own script averages over energy, so counts and shares are approximate.", "A shell's centre is the mean energy of the middle 80% of its filled states, over all its element's atoms, and its marks are the means around their 10% and 90% points. Its count includes its share of the bonds, so a formally empty shell has one too.", "Energies are from the valence-band top, and states are counted down to −12 eV, or −17 for Lu 5d, Sn 5s and Sn 5p. A shell may have gaps between its marks, so its centre is a mean and needn't be a level. Weight in a distant band can pull a mark far out, and the centre too.", "The shares of the highest filled and the lowest empty state are means over any states that are degenerate with them. Those within 0.3 eV can differ, since a flatter band nearby can outweigh that state.", "The rest of the states lies in shells that aren't named, such as most elements' outer s, or in no orbital, as between the atoms. Most metals' empty p shells aren't projected on, so their neighbours' counts and shares take in part of that weight.", "The d shell of Lu is wide enough to take in part of the neighbours' states, so its weight in the filled states can be too high.", "r²SCAN puts Lu's filled 4f levels too high, so their centre is too shallow.", "The remaining notes are on the crystal's structure and ground state.", "In an intermetallic compound, boride, carbide or silicide of a transition metal, the gap in r²SCAN can be too wide as well as too narrow."], "values": {"filled_shells": {"Lu 5d": {"electrons_per_atom": 2.2, "centre_eV": -3.23, "lower_mark_eV": -7.6, "upper_mark_eV": -0.9}, "Lu 4f": {"electrons_per_atom": 14.0, "centre_eV": -5.56, "lower_mark_eV": -5.8, "upper_mark_eV": -5.4}, "Au 5d": {"electrons_per_atom": 9.5, "centre_eV": -5.86, "lower_mark_eV": -6.5, "upper_mark_eV": -4.9}, "Sn 5s": {"electrons_per_atom": 1.4, "centre_eV": -7.98, "lower_mark_eV": -9.6, "upper_mark_eV": -3.7}, "Sn 5p": {"electrons_per_atom": 3.1, "centre_eV": -3.01, "lower_mark_eV": -6.4, "upper_mark_eV": -1.2}}, "shares_within_0.3_eV_of_the_valence_band_top_percent": {"Lu 5d": 71, "Sn 5p": 20, "Au 5d": 1, "the rest": 8}, "shares_within_0.3_eV_of_the_conduction_band_bottom_percent": {"Lu 5d": 55, "Sn 5p": 27, "Au 5d": 12, "the rest": 6}, "shares_of_the_highest_filled_state_percent": {"Lu 5d": 82, "Sn 5p": 10, "the rest": 8}, "shares_of_the_lowest_empty_state_percent": {"Lu 5d": 57, "Sn 5p": 27, "Au 5d": 13, "the rest": 3}}, "structure": {"cell": {"a": 6.603}, "sites": [["Lu", "4a", 0, 0, 0], ["Au", "4c", 0.25, 0.25, 0.25], ["Sn", "4b", 0.5, 0.5, 0.5]], "relaxed_in": "r²SCAN", "starting_structure": "a measured one from the Crystallography Open Database"}, "ground_state": {"method": "r²SCAN", "program": "our DFT code", "energy_above_hull_meV_per_atom": 0, "magnetic_order": "none"}, "notes_on_the_results": {"notes": ["These states are calculated without spin–orbit coupling, which would split Au 5d, Lu 4f and Sn 5p, and could mix or swap the make-up of the band edges."]}, "run_times": {"this_property": ["Our DFT code, r²SCAN single point with density of states (3 atoms, 9×9×9 k-mesh, 15×15×15 k-mesh for the density of states): 10 s on 4 vCPUs (AMD EPYC)."]}}